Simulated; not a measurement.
{"formula": "Cu", "space_group": "P6_3/mmc", "property": "plasma frequency and Fermi velocity", "method": {"name": "r²SCAN", "program": "The DFT code and BoltzTraP2 26.3.1", "known_error": "In our tests on 28 metals, its plasma frequencies missed the measured ones by 13% in the median and were mostly too high, most of all in the magnets Fe and FeSn, at 1.7 and 2.6 times the measured."}, "notes": ["BoltzTraP2 interpolated the bands from 350 irreducible k-points. The sums over the Fermi surface are at 300 K, without spin–orbit coupling. The plasma frequency is Drude's, unscreened. All electrons are taken to have one mean free path λ, which isn't calculated. Correlations that make electrons heavier are left out."], "values": {"plasma_frequency_eV": 9.03, "rms_fermi_velocity_1e5_m_per_s": 11.0, "resistivity_times_mean_free_path_1e-16_ohm_m2": 6.72, "lowest_plasma_frequency_eV": 8.87, "highest_plasma_frequency_eV": 9.34, "resistivity_times_mean_free_path_along_best_axis_1e-16_ohm_m2": 6.65, "resistivity_times_mean_free_path_along_worst_axis_1e-16_ohm_m2": 6.88}, "measured": ["Measured on Cu (Fm-3m): plasma energy 9.3 eV (bulk, Drude parameter).", "Measured on Cu (Fm-3m): plasma energy 9.3 eV (bulk)."], "structure": {"cell": {"a": 2.528, "c": 8.272}, "sites": [["Cu", "2a", 0, 0, 0], ["Cu", "2c", "1/3", "2/3", 0.25]], "relaxed_in": "r²SCAN", "starting_structure": "a calculated one from the Alexandria database"}, "ground_state": {"method": "r²SCAN", "program": "dft", "energy_above_hull_meV_per_atom": 4, "magnetic_order": "none"}, "notes_on_the_results": {"notes": ["The plasma frequency is 8.87 eV in the ab plane and 9.34 along c, with a root mean square of 9.03. On their own k-mesh, these sums have 0.30 states per eV and atom at the Fermi level.", "The resistivity times λ is 6.65 × 10⁻¹⁶ Ω m² in the ab plane and 6.88 along c, with a harmonic mean of 6.72.", "The remaining notes are on the crystal's structure and ground state.", "r²SCAN puts another form of this element lower, and its energy above the hull is measured from that."]}, "run_times": {"this_property": ["r²SCAN single point with band energies, 3 runs (4 atoms, 1,280 k-points): from 10 s (bands at 148 k-points) to 10 s (bands at 320 k-points) on 4 vCPUs (AMD EPYC), summing to 30 s.", "BoltzTraP2, band interpolation and Boltzmann transport, 2 runs (4 atoms, 4 bands): 7 s (148 irreducible k-points) and 8 s (350 irreducible k-points) on 4 vCPUs (AMD EPYC).", "Together these used 3.0 vCPU-minutes."]}}